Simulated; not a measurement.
{"material": "perovskite BaTiO₃ with 1 Ga for Ti and 1 interstitial H in 8 formula units, in the lowest arrangement found, stress-free", "wanted": "its permittivity, soft modes and gap, as a capacitor's dielectric", "series": ["perovskite ATiO₃ with 1 Ga for Ti and 1 interstitial H in 8 formula units, in the lowest arrangement found, stress-free: A changes", "perovskite BaTiO₃ with 1 M for Ti and 1 interstitial H in 8 formula units, in the lowest arrangement found, stress-free: M changes", "perovskite BaTiO₃ with 1 Ga for Ti in 8 formula units, made neutral, in the lowest arrangement found, stress-free: what makes it neutral changes", "perovskite BaMO₃ with 1 Ga for M and 1 interstitial H in 8 formula units, in the lowest arrangement found, stress-free: M changes"], "method": "Plane-wave PAW DFT in VASP 6.6.1 (a patched build, r10 and r13), at 0 K and without spin, in a neutral periodic cell, Ba₈Ti₇GaHO₂₄. It has a cutoff of 600 eV, mostly the GW potentials, a correction for Pulay stress, and 8 k-points, moved a quarter of a step off Γ. The learned potential PET-MAD relaxed all 4 distinct arrangements of the added and missing atoms. It then searched for distortions from 37 shaken starts, and PBEsol relaxed its lowest 3 minima and went on from the lowest. Each functional relaxed the atoms and the lattice itself, and went on downhill wherever a vibration at Γ was unstable, alone or with a strain, whose stiffness was taken from the learned potential. So only distortions with this cell's period were tried. PBEsol then relaxed the cell again from forms in which some or all of its oppositely polarised chains of octahedra were made parallel, and from the forms into which a field of 1 MV/cm, in any functional, had switched it while storing under a quarter of its work. The other functionals relaxed PBEsol's lowest too, and each kept its own lowest. Force constants are by central differences: along all 120 directions in PBEsol, and along the soft and polar ones (22 in r²SCAN+rVV10 and 26 in the LDA) in the others, with PBEsol's between the rest. Optical permittivities and Born charges are by perturbation theory, which VASP doesn't have for meta-GGAs. So each permittivity that is labelled r²SCAN+rVV10 has that functional's structure and forces, but PBEsol's optical part and Born charges on that structure. For fields of 1 MV/cm, the atoms are relaxed at fixed strain under the field's forces on their zero-field Born charges, with the symmetry that the field leaves. Gaps are on a finer mesh through Γ. A hybrid's is for the r²SCAN+rVV10 structure, as PBEsol's gap there plus the hybrid's change from it on a coarse mesh. The dielectric-dependent hybrid is PBE0 with its share of exact exchange set to 1 over PBEsol's mean optical permittivity there. In r²SCAN+rVV10 the force on an atom of Ga has a numerical ripple as it crosses the real-space grid. That was measured by sliding the whole crystal rigidly, at one k-point, and taken off the force constants, though some of it remains in the structure and in the values in a field. ", "definitions": "Permittivities are relative and at fixed strain, for one domain with classical ions at 0 K, and have no part from moving walls, hopping defects or carriers. a, b and c are the conventional axes of the ideal perovskite structure, as this cell deforms them. Where it shears them, values along a, b and c are along the three perpendicular directions that lie nearest to them. A mean is a third of the trace. A numerical range is for every force constant being 0.1 eV/Å² stiffer or softer, and a permittivity is given as over a value where a direction that carries a dipole is too flat to resolve. The permittivity between two fields is the change in electric displacement over the change in field, each applied to the relaxed cell. An axis's soft mode is the lowest transverse vibration that gives at least a tenth of the ions' permittivity along it, or else the one that gives most. Where several give about a tenth, a slight change in the forces can change which that is. A negative frequency is an imaginary one. A polar distortion is one that allows a polarisation which the ions on their ideal sites wouldn't, and may be only a dopant's off-centring. Shifts are from the nearest ideal sites, less the anions' mean shift. Their polarisation has no part from the electrons, and includes that of the atoms that move around a dopant or vacancy, which isn't ferroelectricity. Space groups hold within 0.012 Å, and coordinations are Hoppe's effective ones. A cell's framework is the bonds of the cations on Ti's sites, up to 1.3 times each one's mean length. The cell counts as its phase while it keeps most of the ideal framework's bonds, gains few others, and keeps roughly its shape, so it may be tilted, distorted, or rebuilt around a dopant.", "known_errors": ["Against measurements, where the first method is judged by marks that were set beforehand. In these checks alone, a cell with any polar distortion counts as having a 1/ε of 0, since none of the measured crystals is ferroelectric.", "1/ε of titanates and KTaO₃ at room temperature, in r²SCAN+rVV10, PBEsol and the LDA: 5 values are off by a mean 46%, 61% and 32%, or with signs −43%, −61% and −12% (mark 20%). That misses. Scored again afterwards, with each polar cell's own permittivity: 5 values are off by a mean 36%, 42% and 32%, or with signs −33%, −41% and −12%.", "1/ε of rutile, titanates and BaZrO₃ under 50 K, in r²SCAN+rVV10, PBEsol and the LDA: 6 values are off by a mean 32%, 49% and 31%, or with signs −27%, −49% and −2.7% (mark 20%). That misses.", "1/ε between undoped oxides or their axes, in r²SCAN+rVV10, PBEsol and the LDA: 20 changes are off by 23%, 24% and 26% of their mean size (mark 50%); the sign is right in 20, 20 and 20 of 20 (mark 80%). That passes. Scored again afterwards, with each polar cell's own permittivity: 20 changes are off by 24%, 26% and 26% of their mean size; the sign is right in 20, 19 and 20 of 20.", "1/ε with doping or alloying, in rutile, perovskites and MgO, where Al in rutile has only a sign, in r²SCAN+rVV10, PBEsol and the LDA: 7 changes are off by 132%, 122% and 136% of their mean size (mark 50%); the sign is right in 8, 5 and 7 of 10 (mark 80%). That misses. Scored again afterwards, with each polar cell's own permittivity: 7 changes are off by 62%, 72% and 63% of their mean size; the sign is right in 8, 6 and 7 of 10.", "Whether a crystal, alloy or strained film is ferroelectric when cold, in r²SCAN+rVV10, PBEsol and the LDA: it's right in 17, 15 and 17 of 19 (mark 80%). That passes.", "SrTiO₃'s permittivity between ±1 MV/cm at room temperature, from a fit that is probably extrapolated, and which of two directions in rutile a field lowers more, in r²SCAN+rVV10, PBEsol and the LDA: 1 value is off by 39%, 54% and 17%, or with signs 39%, 54% and 17% (mark 30%); the sign is right in 1, 1 and 1 of 1 (mark 100%). That misses.", "Undoped oxides' soft modes at room temperature, in r²SCAN+rVV10, PBEsol and the LDA: 11 values are off by a mean 17%, 27% and 15%, or with signs −14%, −27% and −9% (mark 15%). That misses.", "Undoped oxides' lattice constants at room temperature, in r²SCAN+rVV10, PBEsol and the LDA: 12 values are off by a mean 0.2%, 0.3% and 1.2%, or with signs −0.2%, −0.3% and −1.2% (mark 0.5%). That passes.", "Undoped oxides' optical permittivity, which for the first method is PBEsol's on its structure, in r²SCAN+rVV10, PBEsol and the LDA: 7 values are off by a mean 15%, 16% and 15%, or with signs 15%, 16% and 15% (mark 10%). That misses.", "Undoped oxides' gaps, mostly optical ones, in HSE06, the dielectric-dependent hybrid, r²SCAN+rVV10, PBEsol and the LDA: 18 values are off by a mean 8%, 6%, 29%, 42% and 40%, or with signs −2.6%, 3.0%, −29%, −42% and −40% (mark 10%); 11 changes are off by 38%, 20%, 38%, 48% and 43% of their mean size (mark 50%); the sign is right in 10, 11, 10, 9 and 10 of 11 (mark 80%). That passes.", "A ferroelectric cell's permittivity is that of one frozen domain. So a dopant or strain that makes it more polar can lower it here, and yet raise it at room temperature, by bringing the Curie point nearer. No such permittivity has a check against measurements.", "A finer k-mesh moved a soft mode's force constant by up to 0.1 eV/Å² in rutile, anatase and SrTiO₃, which is about 3% of a permittivity of 100, and 30% of one of 1,000. Equivalent axes can differ by as much. Four cases were repeated whole on finer meshes, which moved their gaps by under 1%.", "In the first 63 repeats in Quantum ESPRESSO, with other potentials, PBEsol's 1/ε differed by a median 3%. Soft crystals differed more: KTaO₃'s permittivity was about 330 here and 2,500 there, and BaO's 109 and 75.", "A doped cell is one arrangement, and not an average over them. So the arrangement, and the cell's shape, can decide the sign of a change, and of a trend with the share.", "The learned potential slightly favours polar forms. Of the first 135 cells that were searched again from another seed, two ended lower, by 1 and 4 meV per formula unit. "], "doubts": ["Some of these results are doubtful; see the notes after them."], "static_permittivity_along_a_b_c": {"r²SCAN+rVV10": [32.7, 43.0, 176], "PBEsol": [36.0, 46.4, 197], "LDA": [45.7, 68.2, 199]}, "mean_static_permittivity": {"r²SCAN+rVV10": 83.8, "PBEsol": 93.1, "LDA": 104}, "principal_static_permittivities": {"r²SCAN+rVV10": [29.5, 46.1, 176], "PBEsol": [32.5, 49.8, 197], "LDA": [41.8, 72.1, 199]}, "optical_permittivity_along_a_b_c": {"PBEsol on the r²SCAN+rVV10 structure": [5.52, 5.66, 5.92], "PBEsol": [5.56, 5.71, 5.95], "LDA": [5.76, 5.94, 6.09]}, "along c (the most polarisable axis in PBEsol)": {"static_permittivity's_numerical_range": {"r²SCAN+rVV10": [160, 196], "PBEsol": [177, 223], "LDA": [182, 219]}, "permittivity_between_fields_of_±1_MV_per_cm": {"r²SCAN+rVV10": 156, "PBEsol": 160, "LDA": 149}, "polarisation_gained_in_each_field_uC_per_cm2": {"r²SCAN+rVV10": [14.06, 13.46], "PBEsol": [13.82, 14.41], "LDA": [12.44, 13.74]}, "energy_stored_in_each_field_J_per_cm3": {"r²SCAN+rVV10": [5.49, 4.29], "PBEsol": [5.82, 4.05], "LDA": [5.44, 4.33]}}, "soft_mode_along_a_b_c_per_cm": {"r²SCAN+rVV10": [266, 174, 79], "PBEsol": [145, 212, 74], "LDA": [150, 162, 86]}, "its_share_of_the_ions'_permittivity": {"r²SCAN+rVV10": [0.16, 0.17, 0.62], "PBEsol": [0.1, 0.2, 0.66], "LDA": [0.12, 0.17, 0.7]}, "the_cell's_lowest_and_highest_optical_vibration_per_cm": {"PBEsol": [74, 3205]}, "gap_eV": {"r²SCAN+rVV10": 2.51, "PBEsol": 2.12, "LDA": 1.98, "HSE06": 3.65, "dielectric-dependent hybrid": 3.72}, "dielectric-dependent_hybrid's_share_of_exact_exchange": 0.176, "space_group": {"r²SCAN+rVV10": "P1, with a polar distortion", "PBEsol": "P1, with a polar distortion", "LDA": "P1, with a polar distortion"}, "a_b_c_A": {"r²SCAN+rVV10": [4.045, 4.029, 3.962], "PBEsol": [4.031, 4.011, 3.953], "LDA": [3.982, 3.961, 3.926]}, "angles_deg": {"r²SCAN+rVV10": [90.0, 90.3, 90.2], "PBEsol": [90.0, 90.5, 90.2], "LDA": [90.0, 90.5, 90.1]}, "volume_per_formula_unit_A3": {"r²SCAN+rVV10": 64.58, "PBEsol": 63.92, "LDA": 61.92}, "mean_polar_shift_of_Ti_along_a_b_c_A": {"r²SCAN+rVV10": [0.136, -0.108, -0.008], "PBEsol": [0.131, -0.102, -0.008], "LDA": [0.107, -0.072, -0.007]}, "polarisation_of_the_ions'_shifts_by_formal_charges_uC_per_cm2": {"r²SCAN+rVV10": 18.6, "PBEsol": 17.8, "LDA": 13.6}, "mean_angle_at_the_anions_that_join_octahedra_deg": {"r²SCAN+rVV10": 173.4, "PBEsol": 173.5, "LDA": 174.7}, "what_explains_them_in_r²SCAN+rVV10": {"by_element": {"Ba": {"mean_bond_A": 2.832, "shortest_bond_A": 2.703, "coordination": 11.8, "largest_shift_A": 0.18, "mean_PBEsol_born_charge_along_a_b_c_e": [2.86, 2.77, 2.77]}, "Ti": {"mean_bond_A": 1.952, "shortest_bond_A": 1.842, "coordination": 5.2, "largest_shift_A": 0.21, "mean_PBEsol_born_charge_along_a_b_c_e": [5.68, 5.92, 6.54]}, "Ga": {"mean_bond_A": 2.021, "shortest_bond_A": 1.951, "coordination": 5.8, "largest_shift_A": 0.12, "mean_PBEsol_born_charge_along_a_b_c_e": [3.81, 4.47, 4.31]}, "O": {"largest_shift_A": 0.12, "mean_PBEsol_born_charge_along_a_b_c_e": [-2.8, -2.86, -3.03]}, "H": {"mean_bond_A": 0.967, "shortest_bond_A": 0.967, "coordination": 1.0, "largest_shift_A": 0.27, "mean_PBEsol_born_charge_along_a_b_c_e": [0.71, 0.48, 0.5]}}, "framework's_bonds": {"ideal": 48, "lost": 0, "new": 0}, "valence_edge": {"over_the_mean_potential_at_the_oxygen_cores_eV": 122.27, "elements'_shares": {"O": 0.99}}, "conduction_edge": {"over_the_mean_potential_at_the_oxygen_cores_eV": 124.79, "elements'_shares": {"Ti": 0.91, "O": 0.07}}}, "changes": {"from": "perovskite BaTiO₃, stress-free", "1000 over the mean static permittivity": {"r²SCAN+rVV10": -8.6, "PBEsol": -7.2, "LDA": -1.6, "methods_agree_on_the_sign": "yes"}, "the permittivity between fields of ±1 MV/cm along the most polarisable axis": {"r²SCAN+rVV10": 102.6, "PBEsol": 93.6, "LDA": -110.0, "methods_agree_on_the_sign": "no"}, "the gap, in eV": {"r²SCAN+rVV10": -0.24, "PBEsol": -0.2, "LDA": -0.15, "HSE06": -0.22, "dielectric-dependent hybrid": -0.16, "methods_agree_on_the_sign": "yes"}}, "r²SCAN+rVV10_structure": {"cell_A": [[8.091, -0.015, -0.023], [-0.015, 8.058, -0.001], [-0.023, -0.001, 7.924]], "fractional_positions": {"Ba": "0.0065 0.9963 0.0020; 0.0089 0.9959 0.5003; 0.0056 0.4969 0.0015; 0.0083 0.4975 0.4997; 0.5014 0.9976 0.9963; 0.5049 0.9845 0.4943; 0.5015 0.4976 0.9960; 0.5050 0.5113 0.4933", "Ti": "0.2667 0.2398 0.2519; 0.2606 0.7398 0.2435; 0.2616 0.7487 0.7459; 0.7606 0.2389 0.2564; 0.7661 0.2379 0.7539; 0.7637 0.7396 0.2452; 0.7636 0.7381 0.7481", "Ga": "0.2349 0.2482 0.7579", "O": "0.2459 0.2523 0.0060; 0.9896 0.2524 0.2540; 0.2498 0.0065 0.2520; 0.2609 0.2522 0.5032; 0.9939 0.2516 0.7480; 0.2464 0.9961 0.7529; 0.2464 0.7517 0.0045; 0.9937 0.7524 0.2496; 0.2490 0.5075 0.2515; 0.2474 0.7516 0.5010; 0.9910 0.7512 0.7511; 0.2462 0.5071 0.7528; 0.7454 0.2539 0.9935; 0.4953 0.2529 0.2481; 0.7479 0.0083 0.2489; 0.7415 0.2545 0.4989; 0.4965 0.2521 0.7474; 0.7498 0.0087 0.7480; 0.7474 0.7547 0.0003; 0.4926 0.7522 0.2485; 0.7484 0.5093 0.2480; 0.7487 0.7540 0.4993; 0.4934 0.7513 0.7502; 0.7492 0.5078 0.7484", "H": "0.4638 0.2489 0.6299"}}, "notes_on_the_results": {"doubts": ["In r²SCAN+rVV10, PBEsol and the LDA the cell is polar, so its permittivity may be a frozen ferroelectric's, and far from that at room temperature."]}, "run_times": ["a search with the learned potential PET-MAD (41 atoms): 445 s on 16 vCPUs (AMD EPYC).", "PBEsol relaxation in VASP, 21 runs (41 atoms): 313 to 1,301 s each on 32 vCPUs (AMD EPYC, Intel Xeon).", "PBEsol forces on displaced atoms in VASP, 30 runs (41 atoms): 1,056 to 2,744 s each on 32 vCPUs (AMD EPYC, Intel Xeon).", "r²SCAN+rVV10 relaxation in VASP, 4 runs (41 atoms): 1,014 to 2,807 s each on 32 vCPUs (AMD EPYC, Intel Xeon).", "PBEsol permittivity and Born charges by perturbation theory in VASP, 4 runs (41 atoms): 1,922 to 6,546 s each on 32 vCPUs (AMD EPYC, Intel Xeon).", "r²SCAN+rVV10 forces on displaced atoms in VASP, 23 runs (41 atoms): 1,142 to 2,181 s each on 32 vCPUs (AMD EPYC, Intel Xeon).", "r²SCAN+rVV10 forces on a crystal that slides across the grid in VASP, 6 runs (41 atoms): 445 to 2,657 s each on 16 vCPUs (AMD EPYC, Intel Xeon).", "r²SCAN+rVV10 relaxation under constant forces in VASP, 12 runs (41 atoms): 1,264 to 3,690 s each on 32 vCPUs (AMD EPYC, Intel Xeon).", "PBEsol relaxation under constant forces in VASP, 4 runs (41 atoms): 1,073 to 1,113 s each on 32 vCPUs (AMD EPYC).", "LDA relaxation in VASP, 2 runs (41 atoms): 360 to 991 s each on 32 vCPUs (AMD EPYC, Intel Xeon).", "LDA forces on displaced atoms in VASP, 18 runs (41 atoms): 201 to 1,693 s each on 32 vCPUs (AMD EPYC, Intel Xeon).", "LDA permittivity and Born charges by perturbation theory in VASP, 2 runs (41 atoms): 2,465 to 2,938 s each on 32 vCPUs (AMD EPYC, Intel Xeon).", "LDA relaxation under constant forces in VASP, 4 runs (41 atoms): 848 to 996 s each on 32 vCPUs (AMD EPYC, Intel Xeon).", "r²SCAN+rVV10 levels on a fine mesh in VASP (41 atoms): 1,389 s on 32 vCPUs (AMD EPYC).", "PBEsol levels on a fine mesh in VASP, 2 runs (41 atoms): 675 to 773 s each on 32 vCPUs (AMD EPYC).", "LDA levels on a fine mesh in VASP (41 atoms): 1,029 s on 32 vCPUs (AMD EPYC).", "HSE06 single point in VASP (41 atoms): 1,021 s on 32 vCPUs (AMD EPYC).", "dielectric-dependent hybrid single point in VASP (41 atoms): 1,024 s on 32 vCPUs (Intel Xeon)."]}